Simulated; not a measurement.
{"material": "amorphous B₅₉H₄₁ at 1.820 g/cm³", "nominal_atomic_percent": {"B": 59.0, "H": 41.0}, "how_its_cells_were_made": "Learned potentials (NEPs) cooled 6 melts of about 141 atoms (starting temperature 2100 to 2500 K) at 4.6 to 22 K/ps, at the stated density. Of several coolings of each, the amorphous one of lowest energy was annealed by the learned potential PET-MAD. The amorphous ones were 6 from NEP89. VASP, in r²SCAN+rVV10 without spin, then relaxed each glass's atoms at 0 K. Springs hindered gas molecules from forming while it was hot. The density is an input. So fast a quench leaves far more dangling bonds than a real film has, and the composition may really crystallise or unmix.", "remarks": ["Some of these results are doubtful; see the notes after them."], "cell": "Number 1 of 4. One cell's values scatter about the glass's.", "atoms_in_the_cell": {"B": 84, "H": 58}, "structure": {"method": "A learned potential's quench, last relaxed in r²SCAN+rVV10 by our DFT code.", "cubic_cell_side_angstrom": 9.589, "positions_angstrom": {"B": [[5.43, 0.74, 4.35], [3.47, 2.73, 3.41], [3.81, 8.19, 1.33], [3.48, 4.44, 7.4], [4.12, 7.12, 2.59], [8.8, 0.71, 7.7], [0.08, 5.07, 4.42], [1.46, 3.49, 2.4], [3.15, 3.93, 2.13], [8.58, 7.53, 5.91], [6.51, 3.53, 0.35], [7.66, 7.58, 7.32], [8.82, 6.35, 7.15], [5.61, 7.89, 1.82], [8.28, 9.1, 6.55], [6.45, 9.02, 3.5], [3.66, 3.64, 0.56], [0.54, 0.35, 6.7], [2.15, 2.84, 4.79], [0.96, 9.3, 0.04], [3.75, 3.55, 4.87], [5.52, 7.49, 3.58], [7.4, 3.38, 3.86], [0.24, 8.61, 5.6], [1.92, 9.11, 8.16], [6.25, 1.14, 2.92], [7.89, 4.99, 4.37], [6.17, 4.44, 7.25], [1.01, 7.62, 9.21], [5.01, 9.26, 0.78], [1.48, 6.13, 3.52], [6.3, 2.72, 7.22], [8.85, 2.17, 4.11], [7.7, 2.03, 2.75], [1.18, 4.13, 5.62], [2.64, 3.62, 8.74], [0.67, 6.38, 8.05], [5.22, 8.69, 4.79], [8.64, 5.88, 3.09], [1.65, 8.59, 6.5], [0.77, 0.85, 8.35], [7.67, 3.5, 1.62], [3.69, 0.29, 1.92], [8.73, 7.07, 8.74], [7.97, 8.87, 8.49], [4.9, 1.87, 7.98], [4.12, 5.18, 4.65], [5.07, 2.51, 0.41], [4.36, 4.13, 3.34], [3.04, 8.55, 2.84], [8.69, 2.11, 1.35], [6.38, 2.2, 8.88], [3.91, 7.88, 4.12], [8.7, 3.65, 5.09], [0.75, 7.01, 6.34], [9.13, 8.37, 0.28], [3.48, 5.62, 3.01], [0.45, 4.86, 2.72], [4.92, 5.39, 8.13], [4.44, 1.43, 3.07], [1.92, 7.43, 7.68], [3.56, 5.01, 9.07], [6.4, 4.91, 8.92], [2.0, 5.18, 2.13], [9.55, 3.68, 1.21], [5.19, 1.2, 1.54], [3.81, 0.04, 4.05], [1.38, 5.84, 5.32], [3.58, 2.22, 9.19], [8.51, 5.07, 1.57], [6.39, 9.52, 1.74], [9.26, 1.2, 2.66], [2.86, 6.23, 4.63], [3.41, 2.67, 7.57], [9.02, 0.39, 9.32], [5.06, 4.68, 0.36], [1.11, 2.0, 3.34], [2.84, 4.89, 5.86], [7.32, 4.83, 2.77], [0.77, 2.19, 1.61], [4.77, 3.34, 6.85], [0.61, 3.41, 4.14], [7.29, 3.58, 8.36], [8.08, 5.97, 0.18]], "H": [[1.48, 1.78, 0.8], [8.5, 5.24, 6.97], [8.3, 1.72, 7.43], [8.82, 8.08, 1.38], [5.39, 3.83, 2.91], [8.5, 3.38, 6.2], [8.47, 3.59, 8.27], [9.29, 0.03, 2.68], [3.05, 1.22, 9.49], [3.03, 5.99, 9.41], [0.96, 5.28, 8.35], [4.88, 0.75, 7.59], [6.82, 2.12, 6.36], [2.12, 1.91, 5.48], [7.42, 9.44, 1.22], [8.63, 7.05, 3.06], [0.84, 3.71, 6.67], [0.75, 1.27, 6.0], [1.48, 7.07, 0.58], [5.66, 1.31, 5.34], [5.13, 5.59, 5.1], [8.39, 1.42, 0.31], [2.76, 1.99, 6.89], [2.98, 0.5, 4.75], [7.43, 0.07, 5.94], [6.55, 5.1, 6.38], [1.77, 5.58, 1.05], [5.04, 9.19, 9.19], [4.92, 6.54, 7.84], [5.15, 5.46, 1.24], [3.19, 7.41, 5.11], [5.45, 8.5, 5.94], [3.01, 7.0, 7.66], [3.05, 9.42, 8.28], [6.31, 5.36, 2.57], [6.85, 6.05, 9.23], [1.87, 8.59, 2.83], [1.1, 7.18, 3.22], [7.58, 8.8, 3.77], [1.15, 1.94, 8.45], [6.52, 7.28, 7.3], [8.02, 7.26, 4.93], [4.65, 2.92, 5.54], [6.86, 1.18, 9.12], [6.37, 7.14, 1.27], [0.34, 4.05, 0.16], [7.18, 5.56, 5.08], [1.55, 9.5, 1.02], [1.48, 3.59, 8.76], [2.63, 8.87, 5.91], [0.36, 8.87, 4.45], [6.17, 6.61, 3.98], [8.65, 1.4, 4.98], [2.75, 0.9, 1.6], [3.31, 7.77, 0.35], [6.44, 3.12, 4.49], [1.71, 1.04, 3.69], [6.85, 8.97, 8.84]]}}, "density": {"method": "It's an input.", "g_per_cm3": 1.82}, "pressure": {"method": "The static pressure at that density, in r²SCAN+rVV10 by our DFT code.", "known_error": "It was within 1.5 GPa of VASP's in 19 films. It depends on the quench, and isn't a prediction of a deposited film's stress.", "caution": "Some of these results are doubtful; see the notes after them.", "gpa": 13.3, "notes_on_the_results": {"caution": ["At this density the quenched network is strongly compressed, so the values below aren't those of a film that is free of stress."]}}, "thermal_conductivity": {"method": "Calculated by the harmonic theory of Allen and Feldman, in r²SCAN+rVV10 without spin, by our plane-wave PAW DFT code. That relaxed the cell's atoms again at its volume, to 0.003 eV/Å, and found its force constants by perturbation theory, at 500 eV and the k-point (¼, ¼, ¼). They were interpolated to 4×4×4 wavevectors. The long-ranged forces of the Born charges are left out in this cell, where the filled and empty levels at that k-point, which may be a defect's, lie within 0.5 eV, and the levels there are smeared by 0.05 eV. A mode's diffusivity sums its couplings to the others by the heat flux, and we gave that sum's delta function a Gaussian's standard deviation of 2 meV, which is four spacings of the lower half of the modes. The modes have Bose–Einstein statistics, and the structure is frozen at every temperature. Anharmonicity, the long free paths of sound waves, any electrons' heat and a film's interfaces are left out.", "known_error": "It failed its check, and can read far too low. For 17 films of silicon nitride, silicon and carbon at room temperature, it gave a median 0.7 of the measured value, and 0.4 to 1.0 for eight in ten. It told them apart no better than one constant does. Hydrogenated silicon came out at a third of the measured value, and a bulk diamond-like carbon at under a tenth. Three carbon films read 0.8 to 1.5 at room temperature, and 0.4 to 0.9 at 100 K.", "cautions": ["Some of these results are doubtful; see the notes after them."], "at_300_k_w_per_m_k": 0.783, "along_x_y_and_z_at_300_k_w_per_m_k": [0.813, 0.765, 0.771], "by_temperature_w_per_m_k": {"100 K": 0.317, "150 K": 0.449, "200 K": 0.568, "250 K": 0.682, "300 K": 0.783, "400 K": 0.942, "500 K": 1.05, "600 K": 1.12}, "notes_on_the_results": {"cautions": ["In this cell, halving or doubling the Gaussian changes the value at 100 K by 24%."]}}, "notes_on_the_results": {"remarks": ["At this density 2 of the 6 melts ended with a large hole, or with no network that runs through the cell in all three directions, and are left out."]}, "run_times": ["r²SCAN+rVV10 relaxation, perturbation theory and Allen–Feldman sums in our DFT code (142 atoms): 448 s on 16 vCPUs (AMD EPYC)."]}